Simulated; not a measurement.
{"formula": "BaRh(PO4)2", "space_group": "C2/m", "property": "relaxed structure and formation energy", "method": {"name": "r²SCAN", "program": "dft", "known_error": "On oxides and halides in our tests, it missed measured formation enthalpies by 0.07 eV per atom and volumes by 1% on average. Its competing phases and elements may have used any of our builds. Put on one zero, their energies agreed within 0.13 meV per atom in nine of ten, but about one magnetic run in fifty ended in another state."}, "notes": ["A learned potential took the relaxation's first steps, and DFT finished it. No distortion of lower symmetry was looked for, except any that an order of spins or orbitals brings, so the crystal may be unstable against one.", "The hull is built from a list of measured and predicted phases of these elements, in the same method. Most of those were relaxed by a learned potential and then loosely by DFT, which in a few left the potential's cell as it was.", "In our tests the cohesive energies of 22 transition metals missed by 0.4 eV per atom on average, and a compound carries its elements' errors in proportion.", "The states at the Fermi level are averaged over about 0.1 eV.", "A label such as O1 counts that element's sites, in the structure's order.", "The formation energy is relative to bcc Ba, fcc Rh, black P (measured enthalpies usually start from red P or else from white P, which lies higher) and O₂ molecules.", "Our list of phases has no other structure of this formula, so none was compared.", "Without a U, r²SCAN can turn an insulating oxide or halide with moments into a metal.", "The calculation leaves out spin–orbit coupling, which is strong on Rh, and can change or remove the moments, and with them the order and any gap.", "r²SCAN can give a metal moments that are too large, or that the real one lacks, and can choose the wrong order."], "caution": "Some of these results are doubtful; see the notes after them.", "values": {"formation_energy_eV_per_atom": -2.274, "energy_above_hull_meV_per_atom": 18, "cohesive_energy_eV_per_atom": 5.36, "band_gap_eV": 0.0, "states_at_fermi_level_per_eV_per_atom": 0.22, "unenhanced_sommerfeld_coefficient_mJ_per_K2_per_mol_of_atoms": 0.53, "density_g_per_cm3": 4.4, "volume_Å3_per_atom": 13.52, "magnetic_order": "ferromagnetic", "kind_of_order_is_decided_in_this_method": false, "net_moment_μB_per_formula_unit": 1.0, "dimensions_of_bonding": 3, "is_polar": false, "nearest_neighbours_Å": {"P–O": 1.51, "Rh–O": 1.95, "Ba–O": 2.78}, "neighbours": {"Ba": "10 O (6 at 2.78 and 4 at 3.11 Å)", "Rh": "6 O (2 at 1.95 and 4 at 1.99 Å) [RhO₆ octahedron, angles 85 to 95°]", "P": "4 O (1 at 1.51, 1 at 1.53 and 2 at 1.56 Å)", "O1": "1 P at 1.53 Å and 1 Rh at 1.95 Å (P–O–Rh 137°)", "O2": "1 P at 1.51 Å and 3 Ba (1 at 2.78 and 2 at 3.11 Å)", "O3": "1 P at 1.56 Å, 1 Rh at 1.99 Å (P–O–Rh 132°) and 1 Ba at 2.78 Å"}, "shortest_distances_of_other_pairs_Å": {"Ba–Rh": 3.89}, "lowest_mixture_of_other_formulas": [{"formula": "BaP2O6", "space_group": "P2_1/c", "share_of_atoms": 0.75, "formation_energy_eV_per_atom": -2.737, "structure_is_from": "the Materials Project"}, {"formula": "RhO2", "space_group": "P4_2/mnm", "share_of_atoms": 0.25, "formation_energy_eV_per_atom": -0.956, "structure_is_from": "the Materials Project"}], "energy_above_that_mixture_meV_per_atom": 18}, "structure": {"cell": {"a": 8.052, "b": 5.207, "c": 7.771, "beta": 95.46}, "sites": [["Ba", "2a", 0, 0, 0], ["Rh", "2c", 0, 0, 0.5], ["P", "4i", 0.3729, 0, 0.699], ["O", "4i", 0.2424, 0, 0.5419], ["O", "4i", 0.3135, 0, 0.8779], ["O", "8j", 0.0149, 0.258, 0.3136]], "relaxed_in": "r²SCAN", "before_relaxation": {"source": "a calculated one from the Alexandria database", "space_group": "C2/m", "cell": {"a": 8.229, "b": 5.258, "c": 7.881, "beta": 94.72}, "sites": [["Ba", "2a", 0, 0, 0], ["Rh", "2c", 0, 0, 0.5], ["P", "4i", 0.3685, 0, 0.6996], ["O", "4i", 0.2402, 0, 0.5452], ["O", "4i", 0.3108, 0, 0.8789], ["O", "8j", 0.0207, 0.2579, 0.3132]]}}, "notes_on_the_results": {"notes": ["Through its 10 O, Ba shares edges with 6 Ba, 2 Rh and 4 P, and corners with 2 P. Through its 6 O, Rh shares edges with 2 Ba, and corners with 6 P. Through its 4 O, P shares edges with 2 Ba, and corners with 1 Ba and 3 Rh.", "The magnetic order is undecided, since the lowest states are too close to rank with confidence.", "Its Fermi level lies about 0.5 eV below a gap of about 1.5 eV, with 1 hole between them for every 12 atoms."]}, "run_times": {"relaxation_and_ground_state": ["The learned potential PET-MAD, first guess at the structure, which DFT may not use (12 atoms): 12 s on 4 vCPUs (AMD EPYC).", "r²SCAN single point, 2 runs (12 atoms): 10 s (192 k-points, light settings) and 19 s (64 k-points, spin-polarised) on 4 vCPUs (AMD EPYC).", "r²SCAN single point, 11 runs (spin-polarised): from 9 s (12 atoms, 192 k-points, light settings) to 28 s (24 atoms, 128 k-points) on 16 vCPUs (AMD EPYC), summing to 2.9 min.", "r²SCAN relaxation, 2 runs (spin-polarised): 21 s (12 atoms, 256 k-points, 7 steps) and 60 s (24 atoms, 128 k-points, 8 steps) on 16 vCPUs (AMD EPYC).", "r²SCAN single point with band energies, 2 runs (12 atoms, 576 k-points, spin-polarised): 26 s (bands at 53 k-points) and 37 s (bands at 392 k-points) on 16 vCPUs (AMD EPYC).", "Together these used 88 vCPU-minutes."]}}